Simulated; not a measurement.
{"film": "amorphous HfO₂", "guest": "Ru", "charge": "+2", "method": "Plane-wave PAW DFT in our DFT code, at Γ, in fixed periodic cells with one added atom of the guest. Many starts were proposed by a learned potential, and r²SCAN found every structure here, with a cutoff of 330 eV, coarse grids and a held total spin. Energies are single points at those structures, with a free spin and the program's search for lower electronic states, in r²SCAN, r²SCAN+rVV10 and PBEsol at 570 eV, and in HSE06 and DD-PBE0 at 510 eV. (The cutoffs are smooth, and the program's warnings quote their upper ends, 10% higher.) Another method may prefer another site, spin or path than r²SCAN's. DD-PBE0 is PBE0 with 1/ε∞ of exact exchange, here 0.23. A full shell with a wide gap was tested for a magnetic state only in r²SCAN. There is no spin–orbit coupling, and no thermal or zero-point term. A cell's highest filled and lowest empty Kohn–Sham levels are given where they lie at the guest, shifted for its images, which can put them outside the gap.", "cells": "The film is modelled by 6 periodic cells, with no surface, which were chosen from 12 for a low energy and a wide gap. First the learned potential PET-MAD-S 1.6 quenched them from the melt at a median rate of about 70 K/ps, with springs to keep hot anions from pairing. r²SCAN, in an earlier build of our DFT code, then aged each by keeping whichever of over 100 local disturbances lowered it, and r²SCAN+rVV10 relaxed it to zero stress. This record uses 4 of them.", "check_against_measurements": "This film and charge haven't been checked. In the method's main check, which it missed, singly charged ions' barriers in SiO₂ and As₂Se₃ were about a quarter too low. Six looser comparisons were from 56% too low to 31% too high, and four disputed or doubtful measurements were missed by factors of 2 to 9.", "known_errors": "Cells' barriers scatter by a median 21% of their mean. A missed chain leaves a barrier too high, and a missed site too low. Searched twice as hard from another seed, 11 barriers under 2.8 eV moved by a mean of 7% (37% at worst). Higher ones are usually too high: 11 moved by a mean of 12% (39% at worst), mostly downwards. The RPA, at r²SCAN's structures, differed from 113 full shells' barriers by a mean of 4%, and VASP's r²SCAN from 14 barriers by 1%. In cells four times as large, 9 barriers at charge +1 moved by a mean of 1.4%, and 3 other saddles weren't found again. Real films have rarer and deeper traps, and other defects, than a few small cells do.", "film_alone": {"atoms_in_a_cell": {"Hf": 36, "O": 72}, "density_g_per_cm3": 9.71, "r²SCAN_permittivity_at_Γ_as_a_median_of_three_cells": {"static": 19.0, "optical": 4.43}, "gap_at_Γ_eV": {"r²SCAN": 4.46, "r²SCAN+rVV10": 4.43, "PBEsol": 3.91, "HSE06": 5.57, "DD-PBE0": 6.14}}, "definitions": "A cell's barrier is the highest top on the lowest chain of hops found that takes the guest from its lowest site to a site at least 10 Å away, and counts from the lowest site. The search, in r²SCAN, pulled the guest from the low sites in many directions, ran elastic bands between some of them, converged the saddles that mattered, and relaxed to both sides of each. The other methods were run only at the first site and r²SCAN's one or two highest tops, so they can miss their own highest. It's that atom's own barrier, with no field and no other defect. The charge is the whole cell's, and the barrier has no correction for its images. The film's strain energy is that of its atoms as they stand, with the guest taken away, over the untouched film. Its lasting change compares the last site with the first, each emptied and relaxed. Two of the film's atoms count as bonded up to 0.33 Å over their covalent radii's sum, unless both are Si, Ge, B or P and they share two or more N, O or C neighbours. A bond is listed as broken or made only if their distance also changes by over 0.5 Å, and a metal's contacts with metals, Si or Ge aren't listed.", "this_charge's_mean_energy_over_the_stablest_at_mid-gap_eV": {"r²SCAN": 0.0, "HSE06": 0.0}, "mean_barrier_eV": {"r²SCAN": 3.41, "r²SCAN+rVV10": 3.41, "PBEsol": 3.25, "HSE06": 3.53, "DD-PBE0": 3.53}, "methods_spread_percent_of_r²SCAN's": 8, "methods_agree_on_the_cells'_order": false, "rates": {"about": "log₁₀ of the rate a second of such a move, from each method's mean barrier, with an assumed prefactor of 10¹³ a second, no field, and the film and the charge unchanged. An error of 0.2 eV is 1.5 powers of ten at 400 °C.", "100 °C": {"r²SCAN": -33.1, "r²SCAN+rVV10": -33.1, "PBEsol": -30.9, "HSE06": -34.7, "DD-PBE0": -34.7, "r²SCAN's_slowest_and_fastest_cells": [-39.7, -27.4]}, "400 °C": {"r²SCAN": -12.5, "r²SCAN+rVV10": -12.5, "PBEsol": -11.3, "HSE06": -13.4, "DD-PBE0": -13.4, "r²SCAN's_slowest_and_fastest_cells": [-16.2, -9.4]}}, "by_cell": {"cell 1": {"search": "9 paths that a learned potential proposed, 548 pulls and 28 bands met 288 sites and 73 converged saddles, in 22,695 force calls, of which the last 3,022 gained little or nothing.", "barrier_eV": {"r²SCAN": 3.9, "r²SCAN+rVV10": 3.91, "PBEsol": 3.57, "HSE06": 4.08, "DD-PBE0": 4.08}, "r²SCAN": {"lowest_site": {"film's_bonds_changed": {"broken": {"Hf–O": 6}, "made": {"Hf–O": 5}}, "guest's_Bader_charge_e": 1.06, "cell's_moment_μB": 0, "highest_filled_level": {"over_the_film's_valence_edge_eV": 1.46, "share_on_the_guest": 0.63}}, "highest_top": {"distance_from_the_lowest_site_Å": 6.7, "film's_bonds_changed_since_then": {"broken": {"Hf–O": 8}, "made": {"Hf–O": 10}}, "neighbours_Å": "O 1.83, O 1.87, O 1.92", "guest's_Bader_charge_e": 0.89, "cell's_moment_μB": 0.0, "guest's_Hirshfeld_moment_μB": 0.04, "highest_filled_level": {"over_the_film's_valence_edge_eV": 0.58, "share_on_the_guest": 0.6}, "lowest_empty_level": {"over_the_film's_valence_edge_eV": 1.82, "share_on_the_guest": 0.57}, "film's_strain_energy_eV": 4.91}, "hops": [{"top_eV": 2.77, "neighbours_at_the_top_Å": "O 1.86, O 1.98, O 2.01, O 2.27, O 2.42, Hf 2.63", "next_site_eV": 0.4, "neighbours_there_Å": "O 1.98, O 2.03, O 2.06, O 2.09, O 2.10, O 2.17", "guest_moves_Å": 0.4, "film's_largest_move_Å": 3.6, "lesser_sites_passed": 4}, {"top_eV": 3.73, "top_is": "the highest point of a pull or a band, as no saddle converged", "neighbours_at_the_top_Å": "O 2.00, O 2.02, O 2.08, O 2.10, O 2.40, O 2.42, Hf 2.61", "next_site_eV": 1.76, "neighbours_there_Å": "O 2.01, O 2.10, O 2.15, O 2.15, O 2.19, O 2.23, Hf 2.60, Hf 2.72", "guest_moves_Å": 4.4, "film's_largest_move_Å": 0.7, "lesser_sites_passed": 4}, {"top_eV": 3.1, "neighbours_at_the_top_Å": "O 1.97, O 2.08, O 2.10, O 2.17, O 2.46, O 2.50, Hf 2.63", "next_site_eV": 1.72, "neighbours_there_Å": "O 1.96, O 2.08, O 2.12, O 2.17, O 2.33, O 2.40", "guest_moves_Å": 1.7, "film's_largest_move_Å": 1.3, "lesser_sites_passed": 1}, {"top_eV": 3.9, "neighbours_at_the_top_Å": "O 1.83, O 1.87, O 1.92", "next_site_eV": 1.76, "guest_moves_Å": 3.4, "film's_largest_move_Å": 1.6, "lesser_sites_passed": 7}, {"top_eV": 2.98, "top_is": "the highest point of a pull or a band, as no saddle converged", "neighbours_at_the_top_Å": "O 1.97, O 2.03, O 2.03, O 2.10, Hf 2.43, O 2.72", "neighbours_there_Å": "O 2.08, O 2.09, O 2.09, O 2.19, O 2.20, O 2.25, Hf 2.63", "guest_moves_Å": 1.5, "film's_largest_move_Å": 0.9}, {"top_eV": 2.46, "neighbours_at_the_top_Å": "O 2.06, O 2.10, O 2.17, O 2.27, O 2.31, O 2.44", "next_site_eV": 2.15, "neighbours_there_Å": "O 1.99, O 2.03, O 2.07, O 2.13, O 2.42", "guest_moves_Å": 0.9, "film's_largest_move_Å": 0.6}], "film's_bonds_changed_at_the_end": {"broken": {"Hf–O": 6}, "made": {"Hf–O": 8}}, "lasting_change_in_the_film_eV": -0.21}}, "cell 2": {"search": "11 paths that a learned potential proposed, 394 pulls and 51 bands met 292 sites and 63 converged saddles, in 24,083 force calls, of which the last 4,832 gained little or nothing.", "barrier_eV": {"r²SCAN": 3.03, "r²SCAN+rVV10": 3.03, "PBEsol": 2.91, "HSE06": 3.03, "DD-PBE0": 3.06}, "r²SCAN": {"lowest_site": {"film's_bonds_changed": "none", "guest's_Bader_charge_e": 1.1, "cell's_moment_μB": 0, "highest_filled_level": {"over_the_film's_valence_edge_eV": 1.2, "share_on_the_guest": 0.67}, "lowest_empty_level": {"over_the_film's_valence_edge_eV": 3.72, "share_on_the_guest": 0.44}, "film's_strain_energy_eV": 2.49}, "highest_top": {"distance_from_the_lowest_site_Å": 7.2, "film's_bonds_changed_since_then": {"broken": {"Hf–O": 11}, "made": {"Hf–O": 9}}, "guest's_Bader_charge_e": 1.03, "cell's_moment_μB": 0.0, "guest's_Hirshfeld_moment_μB": 0.07, "highest_filled_level": {"over_the_film's_valence_edge_eV": 0.64, "share_on_the_guest": 0.63}, "lowest_empty_level": {"over_the_film's_valence_edge_eV": 2.04, "share_on_the_guest": 0.56}, "film's_strain_energy_eV": 2.71}, "hops": [{"guest_moves_Å": 2.9, "film's_largest_move_Å": 0.6, "lesser_sites_passed": 3}, {"top_is": "the highest point of a pull or a band, as no saddle converged", "neighbours_there_Å": "O 2.08, O 2.08, O 2.10, O 2.13, O 2.13, O 2.14", "guest_moves_Å": 2.0, "film's_largest_move_Å": 1.2, "lesser_sites_passed": 1}, {"neighbours_there_Å": "O 2.06, O 2.08, O 2.10, O 2.11, O 2.18, O 2.23, Hf 2.61", "guest_moves_Å": 2.3, "film's_largest_move_Å": 0.5, "lesser_sites_passed": 1}, {"guest_moves_Å": 2.9, "film's_largest_move_Å": 1.8, "lesser_sites_passed": 2}, {"neighbours_there_Å": "O 2.00, O 2.03, O 2.10, O 2.14, O 2.23, O 2.70", "guest_moves_Å": 1.1, "film's_largest_move_Å": 1.0, "lesser_sites_passed": 2}, {"neighbours_at_the_top_Å": "O 2.03, O 2.06, O 2.11, O 2.20, O 2.22, Hf 2.64", "neighbours_there_Å": "O 2.03, O 2.07, O 2.10, O 2.16, O 2.24, Hf 2.64", "guest_moves_Å": 0.7, "film's_largest_move_Å": 0.8}], "film's_bonds_changed_at_the_end": {"broken": {"Hf–O": 10}, "made": {"Hf–O": 9}}, "lasting_change_in_the_film_eV": -0.39}}, "cell 3": {"search": "10 paths that a learned potential proposed, 246 pulls and 29 bands met 162 sites and 43 converged saddles, in 12,984 force calls, of which the last 4,928 gained little or nothing.", "barrier_eV": {"r²SCAN": 2.99, "r²SCAN+rVV10": 3.0, "PBEsol": 2.87, "HSE06": 3.13, "DD-PBE0": 3.14}, "r²SCAN": {"lowest_site": {"film's_bonds_changed": "none", "guest's_Bader_charge_e": 1.08, "cell's_moment_μB": 0, "highest_filled_level": {"over_the_film's_valence_edge_eV": 1.4, "share_on_the_guest": 0.71}, "lowest_empty_level": {"over_the_film's_valence_edge_eV": 3.68, "share_on_the_guest": 0.57}, "film's_strain_energy_eV": 2.42}, "highest_top": {"distance_from_the_lowest_site_Å": 2.1, "film's_bonds_changed_since_then": {"broken": {"Hf–O": 1}, "made": {"Hf–O": 2}}, "guest's_Bader_charge_e": 0.96, "cell's_moment_μB": 0.0, "guest's_Hirshfeld_moment_μB": 0.13, "highest_filled_level": {"over_the_film's_valence_edge_eV": 1.01, "share_on_the_guest": 0.54}, "lowest_empty_level": {"over_the_film's_valence_edge_eV": 2.35, "share_on_the_guest": 0.51}, "film's_strain_energy_eV": 4.16}, "hops": [{"top_eV": 2.52, "neighbours_at_the_top_Å": "O 1.98, O 2.03, O 2.07, O 2.21, Hf 2.49, O 2.53, O 2.65, O 2.70", "next_site_eV": 2.1, "neighbours_there_Å": "O 2.00, O 2.00, O 2.13, O 2.14, O 2.15", "guest_moves_Å": 1.3, "film's_largest_move_Å": 0.5}, {"top_eV": 2.99, "top_is": "the highest point of a pull or a band, as no saddle converged", "next_site_eV": 1.16, "guest_moves_Å": 1.9, "film's_largest_move_Å": 1.2}, {"top_eV": 2.95, "next_site_eV": 0.72, "neighbours_there_Å": "O 2.00, O 2.00, O 2.15, O 2.18, O 2.28", "guest_moves_Å": 3.6, "film's_largest_move_Å": 1.1, "lesser_sites_passed": 2}, {"top_eV": 2.23, "neighbours_at_the_top_Å": "O 2.12, O 2.14, O 2.17, O 2.18, O 2.23, O 2.39, Hf 2.67, Hf 2.70", "next_site_eV": 1.58, "guest_moves_Å": 2.7, "film's_largest_move_Å": 0.3, "lesser_sites_passed": 2}, {"next_site_eV": 0.93, "neighbours_there_Å": "O 2.03, O 2.03, O 2.08, O 2.17, O 2.17, O 2.32, Hf 2.57", "guest_moves_Å": 1.5, "film's_largest_move_Å": 0.9, "lesser_sites_passed": 2}, {"top_eV": 2.42, "next_site_eV": 1.2, "neighbours_there_Å": "O 2.00, O 2.03, O 2.08, O 2.12, O 2.13, O 2.14, Hf 2.49, Hf 2.64", "guest_moves_Å": 2.4, "film's_largest_move_Å": 0.5, "lesser_sites_passed": 1}], "film's_bonds_changed_at_the_end": {"broken": {"Hf–O": 3}, "made": {"Hf–O": 1}}, "lasting_change_in_the_film_eV": 0.2}}, "cell 4": {"search": "24 paths that a learned potential proposed, 812 pulls and 40 bands met 465 sites and 104 converged saddles, in 39,291 force calls, of which the last 4,244 gained little or nothing. It had gone on from a lower site that was found after it first ended.", "barrier_eV": {"r²SCAN": 3.7, "r²SCAN+rVV10": 3.68, "PBEsol": 3.66, "HSE06": 3.87, "DD-PBE0": 3.84}, "r²SCAN": {"lowest_site": {"film's_bonds_changed": {"broken": {"Hf–O": 32}, "made": {"Hf–O": 31}}, "guest's_Bader_charge_e": 1.13, "cell's_moment_μB": 0, "highest_filled_level": {"over_the_film's_valence_edge_eV": 1.66, "share_on_the_guest": 0.67}, "film's_strain_energy_eV": 2.93}, "highest_top": {"distance_from_the_lowest_site_Å": 6.6, "film's_bonds_changed_since_then": {"broken": {"Hf–O": 1}, "made": {"Hf–O": 4}}, "guest's_Bader_charge_e": 1.04, "cell's_moment_μB": 0.0, "guest's_Hirshfeld_moment_μB": 0.01, "highest_filled_level": {"over_the_film's_valence_edge_eV": 0.93, "share_on_the_guest": 0.67}, "lowest_empty_level": {"over_the_film's_valence_edge_eV": 2.21, "share_on_the_guest": 0.61}, "film's_strain_energy_eV": 3.94}, "hops": [{"top_eV": 1.85, "top_is": "the highest point of a pull or a band, as no saddle converged", "neighbours_at_the_top_Å": "O 1.93, O 1.97, O 2.02, O 2.12, O 2.33", "next_site_eV": 0.03, "guest_moves_Å": 0.1, "film's_largest_move_Å": 0.5, "lesser_sites_passed": 2}, {"top_eV": 2.22, "top_is": "the highest point of a pull or a band, as no saddle converged", "next_site_eV": 1.72, "guest_moves_Å": 2.6, "film's_largest_move_Å": 0.4, "lesser_sites_passed": 1}, {"top_eV": 2.96, "next_site_eV": 2.51, "guest_moves_Å": 3.5, "film's_largest_move_Å": 1.4, "lesser_sites_passed": 4}, {"top_eV": 3.7, "next_site_eV": 3.25, "neighbours_there_Å": "O 2.09, O 2.09, O 2.12, O 2.16, O 2.17, O 2.62", "guest_moves_Å": 1.8, "film's_largest_move_Å": 1.6, "lesser_sites_passed": 3}, {"top_eV": 3.68, "neighbours_at_the_top_Å": "O 2.02, O 2.08, O 2.09, O 2.14, O 2.21", "next_site_eV": 1.35, "guest_moves_Å": 1.7, "film's_largest_move_Å": 1.8, "lesser_sites_passed": 2}, {"top_eV": 3.54, "next_site_eV": 2.68, "guest_moves_Å": 2.7, "film's_largest_move_Å": 1.5, "lesser_sites_passed": 2}], "film's_bonds_changed_at_the_end": {"broken": {"Hf–O": 9}, "made": {"Hf–O": 10}}, "lasting_change_in_the_film_eV": -0.1}}}, "doubts": ["Some of these results are doubtful; see the notes after them."], "notes_on_the_results": {"doubts": ["In cell 1 the guest leaves the film damaged, so a lower way probably exists, which may be a collective one.", "The highest top in cell 3 is the highest point of a pull or a band, as no saddle converged, so it's rough, and more often too high than too low.", "In cell 3 the single points put the barrier far from the search's own, so an electronic state probably differs."]}, "run_times": ["further relaxations at one charge, in r²SCAN at the searches' cutoff, in our DFT code, 4 runs (109 atoms): 94 to 154 s each on one H200.", "a stretch of the search for hops, in r²SCAN at the searches' cutoff, in our DFT code, 8 runs (109 atoms): 538 to 1,846 s each on one H200.", "searches for saddles and their ends with a learned potential, and not DFT, 10 runs (109 atoms): 581 to 910 s each on one shared H100.", "saddles from proposed paths, in r²SCAN at the searches' cutoff, in our DFT code, 4 runs (109 atoms): 269 to 462 s each on one H200.", "bands that could complete a lower chain, in r²SCAN at the searches' cutoff, in our DFT code, 7 runs (109 atoms): 31 to 97 s each on one H100.", "a stretch of the search for hops, in r²SCAN at the searches' cutoff, in our DFT code, 6 runs (109 atoms): 462 to 833 s each on one H100.", "single points in r²SCAN, with the search for lower states, in our DFT code, 17 runs (108 to 109 atoms): 193 to 4,792 s each on 8 vCPUs (AMD EPYC, AMD EPYC 9755, Intel Xeon 6975P-C).", "single points in r²SCAN, then r²SCAN+rVV10, then PBEsol, with the search for lower states, in our DFT code, 12 runs (109 atoms): 536 to 2,342 s each on 8 vCPUs (AMD EPYC, AMD EPYC 9755, Intel Xeon 6975P-C).", "single points in HSE06, then DD-PBE0, with the search for lower states, in our DFT code, 8 runs (109 atoms): 45 to 136 s each on one H100.", "relaxations of the film with the guest taken out, in r²SCAN at the searches' cutoff, in our DFT code, 5 runs (108 atoms): 257 to 624 s each on 4 vCPUs (AMD EPYC, AMD EPYC 9755).", "single points in HSE06, then DD-PBE0, with the search for lower states, in our DFT code, 4 runs (109 atoms): 44 to 78 s each on one H200.", "saddles from proposed paths, in r²SCAN at the searches' cutoff, in our DFT code (109 atoms): 376 s on one H100."]}